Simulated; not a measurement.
{"formula": "SrHfRh2", "space_group": "P4/mmm", "property": "optical response and colour of a metal", "method": {"name": "r²SCAN", "program": "dft", "known_error": "In our tests on 21 metals, its reflectance near 633 nm missed the measured one by 4 percentage points in the median, but by 19 to 28 in copper, TiN and AuAl₂, and in an earlier test by 38 in VN."}, "notes": ["The spectrum is that of independent particles, without local fields or spin–orbit coupling. The free electrons' damping isn't calculated, but taken as 0.1 eV. The transitions between bands are smeared by 0.1 eV, and their lifetimes, which would smooth peaks and dips, are left out.", "A reflectance is a flat surface's at normal incidence, and the colour is that of its mirror reflection in daylight. They and ε are means over polarisations. The film is free-standing and has that mean ε, and the sunlight is AM1.5G. The sphere is far smaller than the wavelength, and a value for a range is a mean over photon energy.", "The lowest plasmon is taken as the first energy at which ε₁ rises through zero with an ε₂ under 2, or under 5 if that zero is sharp. The strongest peak of energy loss can lie far higher. Over 8 eV ε₁ often grazes zero, so the plasmon can be many eV wide, and another zero could have counted. Its energy hasn't been tested against measurement."], "structure": {"cell": {"a": 3.282, "c": 7.41}, "sites": [["Sr", "1a", 0, 0, 0], ["Hf", "1b", 0, 0, 0.5], ["Rh", "2h", 0.5, 0.5, 0.3]], "relaxed_in": "r²SCAN", "starting_structure": "a calculated one from the Alexandria database"}, "values": {"unscreened_plasma_energy_of_free_electrons_eV": 4.36, "polarisation_of_plasmon_and_onset": "none, as they are those of the mean ε", "lowest_plasmon_eV": 11.05, "interband_onset_eV": null, "reflectance_percent": {"450 nm": 40, "550 nm": 45, "633 nm": 51, "650 nm": 52}, "permittivity_at_633_nm": {"ε1": -2.5, "ε2": 12}, "interband_ε2": {"0.5 eV": 95, "0.75 eV": 50, "1 eV": 25, "1.25 eV": 20, "1.5 eV": 16, "2 eV": 11, "3 eV": 8.5, "5 eV": 9.9}, "plasmonic_quality_−ε1/ε2_at_633_nm": 0.21, "colour_CIELAB": {"L*": 73, "a*": 2, "b*": 5, "C*": 5}, "sunlight_absorbed_by_an_opaque_piece_percent": 42, "daylight_through_a_10_nm_film_percent": 37, "width_of_hyperbolic_range_eV": 0.0, "absorption_of_a_small_sphere_in_water_um2_per_um3": {"400 to 700 nm": 21, "700 to 1350 nm": 7.1}, "mean_interband_ε2_from_800_to_2500_nm": 36}, "ground_state": {"method": "r²SCAN", "program": "dft", "energy_above_hull_meV_per_atom": 56, "magnetic_order": "none"}, "notes_on_the_results": {"notes": ["The mean ε₁ first rises through zero at 2.20 eV, but with an ε₂ of 11 that is too damped to count as a plasmon. The lowest zero that is sharp, or has little loss, is the plasmon at 11.05 eV.", "Up to 8 eV, the mean ε₂ of the transitions between bands has local peaks of 97 at 0.5 eV and 11 at 4.8 eV. It is already over 1 at 0.3 eV, the lowest energy that is looked at, so no onset is given. A clear window, in which it stays under 1 just above the plasmon, is looked for only where the plasmon lies under 5 eV.", "At 633 nm, by axis, ε is −4.1 + 12i across c and 0.73 + 13i along c. Depending on the polarisation, it reflects 53% across c and 45% along c, a contrast of 8 points.", "The absorption of a small sphere of it in water has no strong, clear peak between 0.5 and 5 eV, but rises to 51 μm² per μm³ by 5 eV. The sphere's plasmon needs ε₁ near −3.5 and a small ε₂.", "From 2.62 eV to 3.36 eV, ε₁ is negative for one polarisation and positive for another, and that is the widest of several such stretches. But to count as hyperbolic it has to be larger in size than ε₂ in both, and no such range is 0.05 eV wide. Within that stretch it comes nearest at 3.07 eV, where ε is 4.0 + 8.4i across c and −3.9 + 8.2i along c."]}, "run_times": {"this_property": ["r²SCAN single point with independent-particle optics (4 atoms, 726 k-points, 363-point k-mesh for the optics, 80 bands, k·p interpolation between the k-points): 49 s on 4 vCPUs (AMD EPYC)."]}}